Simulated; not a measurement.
{"step": "AlHI2* → AlHI* + I*", "face": "Ni₂Al₃(10-11)", "about": "Part of a network of reactions for the thermal atomic layer deposition of Ni2Al3 on itself. The slab was cut from the crystal at rev-vdW-DF2's lattice (a = 4.023, c = 4.895 Å), and is 8.5 Å thick, with its lowest 56% of atoms held and Al outermost. In rev-vdW-DF2 it had the lowest surface energy of 27 endings of 9 low-index faces that aren't polar, each in its smallest cell, at chemical potentials midway between those of the film's equilibria with its two neighbouring solids. In rev-vdW-DF2's tests of this slab with Cl, CO and an adatom, a finer k-mesh than the energies' moved an energy of adsorption by up to 0.01 eV (0.9%), a wider cell (where the site was the same) by 0.01 eV (0.9%), and more held layers by 0.04 eV (2.9%), where the percentages are of those energies' mean size.", "method": "Plane-wave PAW DFT in our DFT code. rev-vdW-DF2 made the structures and vibrations, from starts that learned potentials proposed, and r²SCAN+rVV10, optB88-vdW and RPBE are single points on those structures. optB88-vdW is close kin to rev-vdW-DF2, so their agreement shows little, and RPBE has no dispersion, so it binds large fragments too weakly. A star marks what is adsorbed. Each fragment is alone in its cell on a clean face, where a film that grows is crowded and rough. Energies are electronic, with no zero-point energy unless they say so. The slab is Al60Ni30, with its lowest 50 atoms held, in a cell of 1.21 nm² by 25 Å, with a dipole correction. Its k-mesh is 2×2 shifted for structures and 3×3 for energies, which are extrapolated from a Gaussian smearing of 0.2 eV. Each energy had a search for lower electronic states. rev-vdW-DF2's also tested for a magnet, and the other methods have spin only where it found one. Wavenumbers are with the slab held still, so by the reduced mass the stretch of a bond to one of its atoms is too low, by up to about half where that atom is much the lighter. Reactants and products are each at their lowest found, and apart, from runs that aren't among those timed here. Free molecules and solids were relaxed in rev-vdW-DF2 too, in cells and meshes of their own, and each method has one cutoff for them and the slab. Atoms count as bonded within 1.22 times the sum of their covalent radii plus 0.1 Å, and hollows of different stacking aren't told apart.", "search": "The learned potential PET-MAD began 18 scans and 40 guesses with the bonds half made, and refined the lowest, which it also tried at 24 other places. Another learned potential climbed from 32 copies of the lowest tops. DFT tried 3 of the lowest paths, and a lower one may exist. Moves between sites and conformers are taken to be faster than the step. One calculator jumped between all these structures, which is the likely cause of any warning on its trajectory's energy.", "known_errors": ["Against 15 barriers of small molecules on Ru, Rh, Ir and NiAl, derived from measurements (three are those of functionals that match molecular beams, one of them RPBE), the mean absolute error was 0.41 eV (46% of the mean size) in rev-vdW-DF2, 0.50 (55%) in r²SCAN+rVV10, 0.35 (39%) in optB88-vdW and 0.16 (18%) in RPBE. On average rev-vdW-DF2 put the 7 from the gas 0.56 eV (77%) too low, the 5 splittings on the surface 0.29 eV (31%) too low and the 3 recombinations 0.28 eV (22%) too high. In rev-vdW-DF2, 29 differences between them of over 0.2 eV (0.87 on average) were 58% off, and 86% had the right sign. So rev-vdW-DF2 missed our pass mark (0.2 eV and 25%, with differences under 50% off and 85% right in sign). RPBE met it. Trends between faces are barely tested. No measured case had a halogen, a precursor or a large ligand, or was on Mo or a silicide.", "In all 26 whole reactions that were checked against tabulated enthalpies (of metal halides, carbonyls and RuO₄), all four methods put the way from the gaseous precursor to the film too far uphill, by a mean 1.6 to 1.9 eV a molecule (47% to 57% of the mean size). Their spread doesn't show this error, and how it's shared among the steps is unknown.", "A random 162 steps were searched again on PET-MAD alone, about three times as hard and from another seed. In rev-vdW-DF2 its top was over 0.1 eV lower (about 14% of a typical barrier) in 24, and that much higher in 11. Only 10 of the lower ones were converged saddles that lead to the products, and those were at most 0.5 eV lower.", "As a test of the program alone, VASP made r²SCAN+rVV10 single points on the same structures for 1099 steps of smaller fragments without spin. Its barriers differed from our DFT code's by a mean 0.004 eV (0.6% of their mean size), and by at most 0.03."], "outcome": "The top is a saddle that was converged on DFT's forces, with a negative curvature along its mode. DFT relaxations from its two sides gave the structures before and after it. Those could stop at 0.05 eV/Å, so either may be a shelf and no true minimum.", "top_above_the_reactants_eV": {"rev-vdW-DF2": 0.28, "r²SCAN+rVV10": 0.21, "optB88-vdW": 0.32, "RPBE": 0.16, "range": "0.16 eV, 66% of their mean size (0.11 eV without RPBE)"}, "top_above_the_free_molecule_eV": {"rev-vdW-DF2": -2.43, "r²SCAN+rVV10": -2.61, "optB88-vdW": -2.46, "RPBE": -1.71, "range": "0.90 eV, 39% of their mean size (0.18 eV without RPBE)", "signs": "agree"}, "reaction_energy_eV": {"rev-vdW-DF2": -0.14, "r²SCAN+rVV10": -0.23, "optB88-vdW": -0.08, "RPBE": -0.42, "range": "0.34 eV, 156% of their mean size (0.15 eV without RPBE)", "signs": "agree"}, "rates": {"about": "By transition-state theory, at kT/h over the highest in free energy of the top and the two sides, with no tunnelling, diffusion or count of equivalent paths. Where two fragments meet, a constant is per site, and is to be multiplied by both coverages. The adsorbate's atoms vibrate harmonically on a rigid slab, with imaginary modes and those under 50 cm⁻¹ raised to that, which understates the entropy of what is loosely bound.", "°C": [200, 300, 400], "forward": {"rev-vdW-DF2_zero_point_change_to_the_top_eV": 0.01, "rev-vdW-DF2_prefactor_over_the_top_at_300_°C_per_s": "2.5e+12", "log10_rate_constant_per_s": {"rev-vdW-DF2": [9.3, 9.8, 10.2], "r²SCAN+rVV10": [10.0, 10.4, 10.7], "optB88-vdW": [8.9, 9.5, 9.9], "RPBE": [10.5, 10.8, 11.0], "range": [1.6, 1.3, 1.1], "range_without_RPBE": [1.1, 0.9, 0.8]}}, "backward": {"rev-vdW-DF2_zero_point_change_to_the_top_eV": 0.01, "rev-vdW-DF2_prefactor_over_the_top_at_300_°C_per_s": "2.0e+12", "log10_rate_constant_per_s": {"rev-vdW-DF2": [7.8, 8.6, 9.2], "r²SCAN+rVV10": [7.6, 8.4, 9.0], "optB88-vdW": [8.0, 8.7, 9.2], "RPBE": [6.0, 7.1, 7.9], "range": [2.0, 1.6, 1.3], "range_without_RPBE": [0.4, 0.3, 0.2]}}, "from_the_gas": {"about": "Of an ideal gas that is trapped at every collision, and then either leaves or takes this step, on 15 sites a nm².", "collisions_per_site_and_s_at_10_Pa": [4800.0, 4400.0, 4000.0], "log10_chance_per_collision": {"rev-vdW-DF2": [0.0, 0.0, 0.0], "r²SCAN+rVV10": [0.0, 0.0, 0.0], "optB88-vdW": [0.0, 0.0, 0.0], "RPBE": [0.0, 0.0, 0.0], "range": [0.0, 0.0, 0.0], "range_without_RPBE": [0.0, 0.0, 0.0]}}}, "in_rev-vdW-DF2": {"apart": {"AlHI2*": "Al to 1 Al; I to 1 Al (×2)", "AlHI*": "Al to 4 Al; H to 1 Al", "I*": "I to 2 Al"}, "along_the_path": {"before": {"eV_against_the_top_on_the_structures_mesh": -0.04, "parting_Al1–I4_Å": 2.82, "bonded": "Al to 2 Al; H to 1 Al; I to 2 Al"}, "top": {"eV_against_the_top_on_the_structures_mesh": 0.0, "parting_Al1–I4_Å": 3.31, "bonded": "Al to 2 Al; H to 1 Al; I to 2 Al"}, "after": {"eV_against_the_top_on_the_structures_mesh": -0.13, "parting_Al1–I4_Å": 4.28, "bonded": "Al to 4 Al; H to 1 Al; I to 2 Al"}}, "at_the_top": {"bonds_to_the_slab_Å": {"Al1–Al(s)": [2.52, 2.72], "H2–Al(s)": [1.74], "I4–Al(s)": [2.86, 2.91]}, "own_bonds_Å": {"Al1–H2": 1.75, "Al1–I3": 2.52}, "bader_charge_e": -1.47, "bader_charges_e": {"Al1": 0.79, "H2": -0.86, "I3": -0.71, "I4": -0.69}, "work_function_eV": {"clean": 3.87, "with_it": 4.43}, "largest_move_of_a_slab_atom_Å": 0.22, "wavenumbers_cm-1": "51i 18 20 36 50 92 105 185 392 558 1204 1326", "structure_Å": "Al1 0.00 0.00 2.15; H2 -1.52 -0.77 1.75; I3 -0.48 1.32 4.24; I4 0.50 -3.24 2.59; Al(s) 1.30 -0.24 0.00; Al(s) -1.54 -0.72 0.02; Al(s) -0.92 -3.69 0.09; Al(s) 1.87 -2.86 0.11"}}, "notes": ["No barrier was sought between the gas and its adsorbed state."], "run_times": ["a search for a fragment's poses with the learned potential PET-MAD (94 atoms): 672 s on 16 vCPUs (Intel Xeon).", "a search for a step's saddles with the learned potential PET-MAD (94 atoms): 684 s on 16 vCPUs (AMD EPYC).", "rev-vdW-DF2 search for a saddle and its ends in our DFT code, with the learned potential PET-MAD choosing the steps (94 atoms): 824 s on 16 vCPUs (AMD EPYC).", "rev-vdW-DF2 relaxation of a slab in our DFT code (90 atoms): 31 s on 16 vCPUs (AMD EPYC).", "rev-vdW-DF2 single point on a slab in our DFT code, with a search for lower electronic states, 3 runs (90 to 94 atoms): 43 to 650 s each on 16 vCPUs (AMD EPYC, Intel Xeon).", "r²SCAN+rVV10 single point on a slab in our DFT code, with a search for lower electronic states, 2 runs (90 to 94 atoms): 135 to 192 s each on 16 vCPUs (AMD EPYC).", "optB88-vdW single point on a slab in our DFT code, with a search for lower electronic states, 2 runs (90 to 94 atoms): 32 to 54 s each on 16 vCPUs (AMD EPYC).", "RPBE single point on a slab in our DFT code, with a search for lower electronic states, 2 runs (90 to 94 atoms): 42 to 69 s each on 16 vCPUs (AMD EPYC, Intel Xeon).", "searches for saddles and their ends with a learned potential, and not DFT (94 atoms): 18 s on one shared H100.", "rev-vdW-DF2 force constants of an adsorbate by finite differences in our DFT code (94 atoms): 365 s on 16 vCPUs (AMD EPYC)."]}